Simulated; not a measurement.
{"formula": "K2LaReO6", "space_group": "Fm-3m", "property": "refractive index and optical absorption", "method": {"name": "r²SCAN by independent particles, moved to HSE06's gap, without excitons, local fields, phonons or spin–orbit coupling", "program": "dft", "known_error": "In our tests on 54 crystals with direct gaps over 1.2 eV, it missed the refractive index measured below the gap by 3% on average, while Abbe numbers were about a quarter too high, and absorption near the edge was often only half the measured."}, "notes": ["If p, d or f levels of Re form a band edge, spin–orbit coupling mixes them, which can brighten a weak or forbidden transition, though not one that parity forbids. r²SCAN misplaces the f levels of La, so the transitions from or to them are unreliable.", "The onsets share the error of HSE06's gap. In our tests on 25 oxides of early transition metals to which it gave 2 to 4 eV, HSE06 missed the measured gap, mostly an edge of absorption, by 0.4 eV on average, and was usually too wide.", "The remaining notes are on the crystal's structure and ground state.", "The gap in r²SCAN is typically 20 to 30% too narrow, by our tests."], "values": {"refractive_index_at_long_wavelengths": 2.12, "electronic_permittivity": 4.51, "refractive_index_at_589_nm": 2.23, "abbe_number": 13, "onset_of_direct_absorption_at_1_per_μm_eV": 3.61, "onset_above_band_gap_eV": 0.7, "onset_of_direct_absorption_at_10_per_μm_eV": 3.84, "direct_absorption_at_589_nm_per_μm": 0, "efficiency_of_an_ideal_solar_cell_0.5_μm_thick_by_direct_absorption_percent": 1.3}, "structure": {"cell": {"a": 8.524}, "sites": [["K", "8c", 0.25, 0.25, 0.25], ["La", "4a", 0, 0, 0], ["Re", "4b", 0.5, 0.5, 0.5], ["O", "24e", 0.28, 0, 0]], "relaxed_in": "r²SCAN", "starting_structure": "a calculated one from the Alexandria database"}, "ground_state": {"method": "r²SCAN", "program": "dft", "energy_above_hull_meV_per_atom": 35, "magnetic_order": "none"}, "notes_on_the_results": {"notes": ["Every transition is moved up by 0.91 eV, which makes the least direct gap 2.93 eV, as in HSE06. The band gap in HSE06 is 2.90 eV, and without phonons nothing is absorbed between the two.", "The transition across r²SCAN's least direct gap, at X, is forbidden or nearly so: its Kane energy 2|p|²/m is under 0.01 eV. The first transition at that point whose mean Kane energy is 1 eV or more lies 1.15 eV higher.", "Direct absorption that is under 1 per μm, but can still matter in a thick piece, begins at the least direct gap of 2.93 eV.", "Up to 10 eV, the mean ε₂, smoothed by 0.1 eV, has 5 peaks, of which the lowest in energy and the most prominent are 11 at 4.7 eV, 1.1 at 7.1 eV, 4.5 at 8.1 eV and 5.7 at 9.3 eV.", "Sunlight (AM1.5G) offers 2.4 mA/cm² above the band gap of 2.90 eV, of which a film 500 nm thick on a mirror, with no reflection at its front, absorbs 0.5. With only the radiative loss of a perfect absorber with that gap, a film's efficiency would be 1.3%."]}, "run_times": {"this_property": ["HSE06 single point (10 atoms, 4×4×4 k-mesh): 7 s on 16 vCPUs (Intel Xeon).", "r²SCAN single point with independent-particle optics (10 atoms, 5×5×5 k-mesh, 90 bands, k·p interpolation between the k-points): 38 s on 4 vCPUs (Intel Xeon).", "r²SCAN single point with independent-particle optics (10 atoms, 5×5×5 k-mesh, 1 k-point for the optics, 33 empty bands): 8 s on 4 vCPUs (Intel Xeon).", "Together these used 4.9 vCPU-minutes."]}}